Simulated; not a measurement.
{"formula": "La2ScSnO", "space_group": "P4/mmm", "property": "plasma frequency and Fermi velocity", "method": {"name": "r²SCAN", "program": "The DFT code and BoltzTraP2 26.3.1", "known_error": "In our tests on 28 metals, its plasma frequencies missed the measured ones by 13% in the median and were mostly too high, most of all in the magnets Fe and FeSn, at 1.7 and 2.6 times the measured."}, "notes": ["BoltzTraP2 interpolated the bands from 550 irreducible k-points. The sums over the Fermi surface are at 300 K, without spin–orbit coupling. The plasma frequency is Drude's, unscreened. All electrons are taken to have one mean free path λ, which isn't calculated. Correlations that make electrons heavier are left out.", "These are the figures of the magnetic order that is given, and can change much with that order."], "caution": "The crystal's structure or ground state is in some doubt; see the notes after the results.", "structure": {"cell": {"a": 5.216, "c": 4.341}, "sites": [["La", "2e", 0, 0.5, 0.5], ["Sc", "1a", 0, 0, 0], ["Sn", "1c", 0.5, 0.5, 0], ["O", "1b", 0, 0, 0.5]], "relaxed_in": "r²SCAN", "starting_structure": "a calculated one from the Alexandria database"}, "values": {"plasma_frequency_eV": 2.36, "rms_fermi_velocity_1e5_m_per_s": 3.32, "resistivity_times_mean_free_path_1e-16_ohm_m2": 32.0, "lowest_plasma_frequency_eV": 2.04, "highest_plasma_frequency_eV": 2.89, "resistivity_times_mean_free_path_along_best_axis_1e-16_ohm_m2": 22.1, "resistivity_times_mean_free_path_along_worst_axis_1e-16_ohm_m2": 41.3}, "ground_state": {"method": "r²SCAN", "program": "dft", "energy_above_hull_meV_per_atom": 107, "magnetic_order": "antiferromagnetic"}, "notes_on_the_results": {"notes": ["The plasma frequency is 2.04 eV in the ab plane and 2.89 along c, with a root mean square of 2.36. On their own k-mesh, these sums have 0.45 states per eV and atom at the Fermi level.", "The resistivity times λ is 41.3 × 10⁻¹⁶ Ω m² in the ab plane and 22.1 along c, with a harmonic mean of 32.0.", "The remaining notes are on the crystal's structure and ground state.", "Only some starts reach its moments, and DFT often gives such a metal moments that the real one lacks, so this one's may not be real."]}, "run_times": {"this_property": ["r²SCAN single point with band energies, 7 runs (10 atoms, 384 k-points, spin-polarised): from 8 s (bands at 40 k-points) to 73 s (bands at 320 k-points) on 16 vCPUs, summing to 4.2 min.", "BoltzTraP2, band interpolation and Boltzmann transport, 4 runs (10 atoms, 18 bands): from 4 s (40 irreducible k-points) to 6 s (550 irreducible k-points) on 4 vCPUs (Intel Xeon), summing to 19 s.", "Together these used 69 vCPU-minutes."]}}